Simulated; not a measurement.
{"formula": "GdInTeSe", "space_group": "R3m", "property": "effective masses", "method": {"name": "r²SCAN+rVV10 without spin–orbit coupling or phonons, as the bare bands' conductivity masses, averaged over each edge's carriers at 300 K", "program": "The DFT code and BoltzTraP2 26.3.1", "known_error": "We have no test on magnets, whose masses depend strongly on the functional."}, "notes": ["A carrier's mass is the harmonic mean over directions.", "The distance to the next band is the least at one k-point, among the states within 0.1 eV of the edge.", "The masses are averaged over magnetic domains.", "Spin–orbit coupling on its heavy atoms can change the masses markedly.", "The moments are held in their order, which a real crystal may have lost at 300 K. Another order, even of nearly the same energy, can halve or double a heavy mass.", "The remaining notes are on the crystal's structure and ground state.", "Without spin–orbit coupling, a narrow gap in r²SCAN+rVV10 of a compound of Sb, Te, Hg or Tl can be too wide as well as too narrow.", "r²SCAN+rVV10 can choose the wrong magnetic order, or give one to a crystal that really has none."], "structure": {"cell": {"a": 4.28, "c": 23.562}, "sites": [["Gd", "3a", 0, 0, 0], ["In", "3a", 0, 0, 0.4934], ["Te", "3a", 0, 0, 0.2526], ["Se", "3a", 0, 0, 0.73]], "relaxed_in": "r²SCAN+rVV10", "starting_structure": "a calculated one from the Open Quantum Materials Database"}, "values": {"electron_mass_mₑ": 1.1, "electron_masses_by_direction_mₑ": {"in the ab plane": 0.84, "along c": 3.2}, "electron_density_of_states_mass_mₑ": 2.8, "effective_density_of_conduction_states_at_300_K_per_cm3": 1.2e+20, "distance_to_the_next_conduction_band_of_its_spin_eV": 0.07, "hole_mass_mₑ": 0.26, "hole_masses_by_direction_mₑ": {"in the ab plane": 0.38, "along c": 0.16}, "hole_density_of_states_mass_mₑ": 0.27, "effective_density_of_valence_states_at_300_K_per_cm3": 3.6e+18, "distance_to_the_next_valence_band_of_its_spin_eV": 1.28}, "ground_state": {"method": "r²SCAN+rVV10", "program": "dft", "energy_above_hull_meV_per_atom": 71, "magnetic_order": "antiferromagnetic"}, "notes_on_the_results": {"notes": ["The magnetic cell is twice as large as the crystal's primitive cell. That folds the bands, so the next band can be the same one, brought from another wavevector."]}, "run_times": {"this_property": ["r²SCAN+rVV10 single point with band energies, 6 runs (8 atoms, 196 k-points, spin-polarised): from 19 s (bands at 1 k-point) to 2.4 min (bands at 291 k-points) on 16 vCPUs (Intel Xeon), summing to 6.2 min.", "BoltzTraP2, band interpolation and Boltzmann transport (8 atoms, 20 bands, 592 irreducible k-points): 10 s on 4 vCPUs (Intel Xeon).", "Together these used 1.7 vCPU-hours."]}}